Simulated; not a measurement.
{"formula": "V2NiPt3", "space_group": "Pmm2", "property": "Bader charges", "method": {"name": "r²SCAN, with Bader's analysis of the density", "program": "our DFT code", "known_error": "In our tests on over 100 crystals, our DFT code's and VASP's mean charges of an element differed by 0.01 e in the median, and by about 0.3 e at most, in perchlorates, where our DFT code's match a calculation with all the electrons."}, "notes": ["Sites are numbered by element in the order of the structure's list, and are given only where an element's atoms differ by 0.05 e or more.", "A Bader charge is not an oxidation state: in a salt it's usually smaller, and in an alloy it also counts how the atoms share the space.", "Our own script averages the atoms' charges, and gives any maximum of the density on a bond between two like atoms of a non-metal or metalloid to those atoms.", "Electrons between the atoms, as in an electride, count as an atom's unless the density has a maximum there.", "The values leave out spin–orbit coupling."], "caution": "The crystal's structure or ground state is in some doubt; see the notes after the results.", "values": {"mean_charges_e": {"V": 1.25, "Ni": -0.11, "Pt": -0.8}, "charges_of_unlike_sites_e": {"V1": 1.28, "V2": 1.22, "Pt1": -0.77, "Pt2": -0.91, "Pt3": -0.7}, "mean_basin_volumes_Å3": {"V": 9.3, "Ni": 11.4, "Pt": 17.4}}, "structure": {"cell": {"a": 2.695, "b": 3.72, "c": 8.194}, "sites": [["V", "1a", 0, 0, 0], ["V", "1d", 0.5, 0.5, 0.4807], ["Ni", "1a", 0, 0, 0.3231], ["Pt", "1a", 0, 0, 0.6378], ["Pt", "1d", 0.5, 0.5, 0.1694], ["Pt", "1d", 0.5, 0.5, 0.8349]], "relaxed_in": "r²SCAN", "starting_structure": "a calculated one from the Open Quantum Materials Database"}, "ground_state": {"method": "r²SCAN", "program": "our DFT code", "energy_above_hull_meV_per_atom": 24, "magnetic_order": "antiferromagnetic"}, "notes_on_the_results": {"notes": ["The remaining notes are on the crystal's structure and ground state.", "Only some starts reach its moments, and DFT often gives such a metal moments that the real one lacks, so this one's may not be real."]}, "run_times": {"this_property": ["Our DFT code, r²SCAN single point with Bader charges (12 atoms, 486 k-points, spin-polarised): 53 s on 16 vCPUs (AMD EPYC)."]}}